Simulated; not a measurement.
{"formula": "ZnNiGe2O6", "space_group": "P2_1/c", "property": "band gap", "method": {"name": "HSE06, without phonons or spin–orbit coupling", "program": "dft", "known_error": "In our tests on 44 magnetic insulators of 3d metals, HSE06 missed the measured gap, mostly an edge of absorption, by 0.7 eV on average, and was usually too wide."}, "notes": ["Excitations within a partly filled d shell can absorb light far below this gap.", "Coordinates of k are in the reciprocal axes of the conventional cell.", "The remaining notes are on the crystal's structure and ground state.", "r²SCAN+U can choose the wrong magnetic order, or give one to a crystal that really has none."], "structure": {"cell": {"a": 9.62, "b": 9.019, "c": 5.367, "beta": 102.84}, "sites": [["Zn", "4e", 0.2437, -0.0026, 0.4546], ["Ni", "4e", 0.247, 0.1583, 0.9626], ["Ge", "4e", 0.0579, 0.6618, 0.3262], ["Ge", "4e", 0.4552, 0.6568, 0.7464], ["O", "4e", 0.1128, 0.6817, 0.6656], ["O", "4e", 0.129, 0.1653, 0.243], ["O", "4e", 0.1394, 0.5083, 0.2323], ["O", "4e", 0.3594, 0.1645, 0.6825], ["O", "4e", 0.3749, 0.015, 0.2045], ["O", "4e", 0.3818, 0.7138, 1.0074]], "relaxed_in": "r²SCAN+U (U = 2.4 eV on Ni)", "starting_structure": "a calculated one from the Materials Project"}, "values": {"band_gap_eV": 3.77, "gap_type": "direct", "valence_top_at": "Γ", "conduction_bottom_at": "Γ", "least_direct_gap_eV": 3.77, "sizes_of_the_largest_moments_within_atomic_spheres_μB": {"Ni": 1.73}}, "ground_state": {"method": "r²SCAN+U", "program": "dft", "energy_above_hull_meV_per_atom": 53, "band_gap_eV": 2.67, "magnetic_order": "antiferromagnetic"}, "notes_on_the_results": {"notes": ["The valence bands are as high at the zone-boundary point k = (0.5, 0, 0), to within 0.01 eV.", "The remaining notes are on the crystal's structure and ground state.", "Another structure of this formula, one from the Materials Project in space group C2/c, lies 6 meV per atom below the crystal."]}, "run_times": {"this_property": ["HSE06 single point with band energies (40 atoms, 20 k-points, bands at 7 k-points, spin-polarised): 2.8 min on 32 vCPUs (Intel Xeon)."]}}